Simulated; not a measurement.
{"formula": "Rb2PtS2", "space_group": "Immm", "property": "refractive index and optical absorption", "method": {"name": "r²SCAN+rVV10 by independent particles, moved to HSE06's gap, without excitons, local fields, phonons or spin–orbit coupling", "program": "dft", "known_error": "In our tests on 54 crystals with direct gaps over 1.2 eV, it missed the refractive index measured below the gap by 3% on average, while Abbe numbers were about a quarter too high, and absorption near the edge was often only half the measured."}, "notes": ["If p, d or f levels of Pt form a band edge, spin–orbit coupling mixes them, which can brighten a weak or forbidden transition, though not one that parity forbids, and can shrink the spread between polarisations.", "The onsets share the error of HSE06's gap. In our tests on nine compounds of Pd, Pt or Ir without moments, none an oxide, fluoride or chloride, HSE06 missed the measured gap by 0.3 eV on average, either way.", "Coordinates of k are in the reciprocal axes of the conventional cell.", "The remaining notes are on the crystal's structure and ground state.", "The gap in r²SCAN+rVV10 is typically 20 to 30% too narrow, by our tests."], "caution": "Some of these results are doubtful; see the notes after them.", "structure": {"cell": {"a": 3.636, "b": 7.253, "c": 9.773}, "sites": [["Rb", "4i", 0, 0, 0.3083], ["Pt", "2b", 0, 0.5, 0.5], ["S", "4g", 0, 0.2106, 0]], "relaxed_in": "r²SCAN+rVV10", "starting_structure": "a measured one from the Crystallography Open Database"}, "values": {"refractive_index_at_long_wavelengths": 2.25, "electronic_permittivity": 5.08, "refractive_index_at_589_nm": 2.38, "refractive_index_at_589_nm_by_polarisation": {"along a": 2.72, "along b": 2.33, "along c": 2.04}, "birefringence_at_long_wavelengths": 0.549, "birefringence_at_589_nm": 0.689, "abbe_number": null, "onset_of_direct_absorption_at_1_per_μm_eV": 3.1, "onset_above_band_gap_eV": 0.69, "onset_of_direct_absorption_at_10_per_μm_eV": 3.48, "direct_absorption_at_589_nm_per_μm": 0, "efficiency_of_an_ideal_solar_cell_0.5_μm_thick_by_direct_absorption_percent": 2.5}, "ground_state": {"method": "r²SCAN+rVV10", "program": "dft", "energy_above_hull_meV_per_atom": 0, "magnetic_order": "none"}, "notes_on_the_results": {"notes": ["Every transition is moved up by 0.90 eV, which makes the least direct gap 3.05 eV, as in HSE06. The band gap in HSE06 is 2.41 eV, and without phonons nothing is absorbed between the two.", "The transition across r²SCAN+rVV10's least direct gap, at the zone-boundary point k = (0.5, 0.5, 0.5), is weak: its Kane energy 2|p|²/m is 0.06 eV, as a mean over polarisations (0.18 along a, 0.00 along b and 0.00 along c). The first transition at that point whose mean Kane energy is 1 eV or more lies 1.26 eV higher.", "Some polarisation reaches 1 per μm at 3.08 eV, and at 3.22 eV all of them do, a spread of 0.14 eV. By axis, it is first reached at 3.08 eV along a, 3.09 eV along b and 3.22 eV along c.", "Up to 10 eV, the mean ε₂, smoothed, has peaks of 8.9 at 4.4 eV and 6.7 at 6.8 eV.", "The mean index rises by 0.1150 from 656 to 486 nm, for an Abbe number of 12.0, which doesn't count, since with phonons the crystal would absorb some of that light across its indirect gap.", "Sunlight (AM1.5G) offers 7.4 mA/cm² above the band gap of 2.41 eV, of which a film 500 nm thick on a mirror, with no reflection at its front, absorbs 1.3 by direct transitions. With only the radiative loss of a perfect absorber with that gap, a film's efficiency would be 2.5%. With so indirect a gap a real film also absorbs with a phonon's help, as silicon does, and could be far more efficient.", "The remaining notes are on the crystal's structure and ground state.", "Learned potentials relaxed some other structures of this formula and put them higher, and DFT didn't calculate them, so one may still be lower."]}, "run_times": {"this_property": ["HSE06 single point with band energies (5 atoms, 135 k-points, bands at 8 k-points): 15 s on 16 vCPUs (AMD EPYC).", "r²SCAN+rVV10 single point with independent-particle optics, 2 runs (5 atoms, 135 k-points): 10 s (1 k-point for the optics, 15 empty bands) and 67 s (29 empty bands) on 4 vCPUs (AMD EPYC).", "Together these used 9.1 vCPU-minutes."]}}